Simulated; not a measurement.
{"formula": "KNaHfBr6", "space_group": "P-31c", "property": "electric field gradients and quadrupole couplings", "method": {"name": "r²SCAN+rVV10", "program": "dft", "known_error": "In our tests on 74 crystals, 83 quadrupole couplings of various elements lay typically 10% from the measured ones, and within 25% four times in five, though small ones can be far off."}, "notes": ["The gradients are for atoms at rest. Vzz is the tensor's principal value of largest size. A coupling is the size of eQVzz/h, for the isotope's tabulated quadrupole moment Q (Stone, IAEA, INDC(NDS)-0833, 2021).", "Spin–orbit coupling is left out, which can move the gradients at and beside Hf. In our tests it moved some heavy elements' by next to nothing, and Bi's in Bi₂Se₃ by over half.", "The remaining notes are on the crystal's structure and ground state.", "The gap of a halide in r²SCAN+rVV10 is typically 25 to 35% too narrow, by our tests.", "With spin–orbit coupling a gap in r²SCAN+rVV10 is usually too narrow, so it needn't be nearer the real one than the gap without."], "structure": {"cell": {"a": 7.251, "c": 13.263}, "sites": [["K", "2b", 0, 0, 0], ["Na", "2c", "1/3", "2/3", 0.25], ["Hf", "2d", "2/3", "1/3", 0.25], ["Br", "12i", 0.0315, 0.3837, 0.635]], "relaxed_in": "r²SCAN+rVV10", "starting_structure": "a calculated one from the Alexandria database"}, "values": {"sites": {"K": {"Vzz_1e21_V_per_m2": -0.017, "asymmetry": 0.0, "isotope": "39K", "quadrupole_coupling_size_MHz": 0.025, "highest_NQR_line_MHz": 0.012}, "Na": {"Vzz_1e21_V_per_m2": 0.17, "asymmetry": 0.0, "isotope": "23Na", "quadrupole_coupling_size_MHz": 0.428, "highest_NQR_line_MHz": 0.214}, "Hf": {"Vzz_1e21_V_per_m2": -1.3, "asymmetry": 0.0, "isotope": "177Hf", "quadrupole_coupling_size_MHz": 106, "highest_NQR_line_MHz": 22.7}, "Br": {"Vzz_1e21_V_per_m2": 15.8, "asymmetry": 0.2, "Vzz_axis": "towards a neighbouring Hf", "isotope": "79Br", "quadrupole_coupling_size_MHz": 118, "highest_NQR_line_MHz": 59.3}}}, "ground_state": {"method": "r²SCAN+rVV10", "program": "dft", "energy_above_hull_meV_per_atom": 28, "magnetic_order": "none"}, "notes_on_the_results": {"notes": ["By Löwdin's projections, Br's p orbital along the axis of Vzz holds 1.73 electrons, and the two across it 1.88 each on average. These counts move charge from anions to cations, so they compare only between sites with like neighbours, and to about 0.03 electron. In our tests an imbalance of under 0.2 electron followed the gradient poorly."]}, "run_times": {"this_property": ["r²SCAN+rVV10 single point with electric field gradients (18 atoms, 75 k-points): 11 s on 16 vCPUs (AMD EPYC).", "r²SCAN+rVV10 single point (18 atoms, 75 k-points): 20 s on 16 vCPUs (Intel Xeon).", "Together these used 8.3 vCPU-minutes."]}}